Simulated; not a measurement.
{"formula": "KTl2Sc3F12", "space_group": "R-3m", "property": "Bader charges", "method": {"name": "r²SCAN, with Bader's analysis of the density", "program": "our DFT code", "known_error": "In our tests on over 100 crystals, our DFT code's and VASP's mean charges of an element differed by 0.01 e in the median, and by about 0.3 e at most, in perchlorates, where our DFT code's match a calculation with all the electrons."}, "notes": ["A Bader charge is not an oxidation state: in a salt it's usually smaller, and in an alloy it also counts how the atoms share the space.", "Our own script averages the atoms' charges, and gives any maximum of the density on a bond between two like atoms of a non-metal or metalloid to those atoms.", "The values leave out spin–orbit coupling.", "The remaining notes are on the crystal's structure and ground state.", "The gap of a halide in r²SCAN is typically 25 to 35% too narrow, by our tests."], "values": {"mean_charges_e": {"K": 0.91, "Tl": 0.89, "Sc": 2.25, "F": -0.79}, "mean_basin_volumes_Å3": {"K": 19.1, "Tl": 35.4, "Sc": 8.1, "F": 16.5}}, "structure": {"cell": {"a": 7.781, "c": 17.858}, "sites": [["K", "3a", 0, 0, 0], ["Tl", "6c", 0, 0, 0.3704], ["Sc", "9d", 0.5, 0, 0.5], ["F", "18h", 0.1214, 0.8786, 0.1487], ["F", "18h", 0.1414, 0.8586, 0.7246]], "relaxed_in": "r²SCAN", "starting_structure": "a calculated one from the Alexandria database"}, "ground_state": {"method": "r²SCAN", "program": "our DFT code", "energy_above_hull_meV_per_atom": 16, "magnetic_order": "none"}, "run_times": {"this_property": ["Our DFT code, r²SCAN single point with Bader charges (18 atoms, 5×5×5 k-mesh): 28 s on 4 vCPUs (Intel Xeon)."]}}